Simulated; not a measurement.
{"formula": "Y2CoRh", "space_group": "P4/mmm", "property": "Bader charges", "method": {"name": "r²SCAN, with Bader's analysis of the density", "program": "our DFT code", "known_error": "In our tests on over 100 crystals, our DFT code's and VASP's mean charges of an element differed by 0.01 e in the median, and by about 0.3 e at most, in perchlorates, where our DFT code's match a calculation with all the electrons."}, "notes": ["A Bader charge is not an oxidation state: in a salt it's usually smaller, and in an alloy it also counts how the atoms share the space.", "Our own script averages the atoms' charges, and gives any maximum of the density on a bond between two like atoms of a non-metal or metalloid to those atoms.", "Electrons between the atoms, as in an electride, count as an atom's unless the density has a maximum there.", "The remaining notes are on the crystal's structure and ground state.", "r²SCAN puts the magnetic metals Cr, Fe and Co too low in energy beside many of their compounds, so one that has been made can seem unstable, most of all where that element is among its competing phases.", "r²SCAN can give a metal moments that are too large, or that the real one lacks, and can choose the wrong order."], "structure": {"cell": {"a": 4.826, "c": 3.393}, "sites": [["Y", "2e", 0, 0.5, 0.5], ["Co", "1a", 0, 0, 0], ["Rh", "1c", 0.5, 0.5, 0]], "relaxed_in": "r²SCAN", "starting_structure": "a calculated one from the Alexandria database"}, "values": {"mean_charges_e": {"Y": 1.52, "Co": -1.23, "Rh": -1.82}, "mean_basin_volumes_Å3": {"Y": 15.2, "Co": 22.1, "Rh": 26.6}}, "ground_state": {"method": "r²SCAN", "program": "our DFT code", "energy_above_hull_meV_per_atom": 37, "magnetic_order": "antiferromagnetic"}, "run_times": {"this_property": ["Our DFT code, r²SCAN single point with Bader charges (8 atoms, 500 k-points, spin-polarised): 2.6 min on 4 vCPUs (Intel Xeon)."]}}